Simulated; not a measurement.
{"formula": "SrAl2(PO4)2F2", "space_group": "P2_12_12_1", "property": "effective masses", "method": {"name": "r²SCAN without spin–orbit coupling or phonons, as the bare bands' conductivity masses, averaged over each edge's carriers at 300 K", "program": "The DFT code and BoltzTraP2 26.3.1", "known_error": "We have no test on bands as narrow as its holes', whose masses depend strongly on the functional, and whose real carriers often hop as small polarons, while in our tests the electrons' masses of 12 semiconductors were 8% off HSE06's."}, "notes": ["A carrier's mass is the harmonic mean over directions.", "The distance to the next band is the least at one k-point, among the states within 0.1 eV of the edge.", "Coordinates of k are in the reciprocal axes of the conventional cell.", "The remaining notes are on the crystal's structure and ground state.", "The gap in r²SCAN is typically 20 to 30% too narrow, by our tests."], "values": {"electron_mass_mₑ": 0.64, "electron_masses_by_direction_mₑ": {"along a": 0.54, "along b": 0.71, "along c": 0.72}, "electron_density_of_states_mass_mₑ": 0.64, "effective_density_of_conduction_states_at_300_K_per_cm3": 1.3e+19, "conduction_bottom_at": "Γ", "distance_to_the_next_conduction_band_eV": 0.4, "hole_mass_mₑ": 9.5, "hole_masses_by_direction_mₑ": {"along a": 5.2, "along c": 12, "along b": 26}, "hole_density_of_states_mass_mₑ": 9.3, "effective_density_of_valence_states_at_300_K_per_cm3": 7.1e+20, "valence_top_at": "zone-boundary point k = (0, 0.5, 0)", "distance_to_the_next_valence_band_eV": 0.0}, "structure": {"cell": {"a": 4.668, "b": 12.029, "c": 12.206}, "sites": [["Sr", "4a", 0.2473, 0.0042, 0.2633], ["Al", "4a", 0.0054, 0.1439, 0.5021], ["Al", "4a", 0.2475, 0.2499, 0.1067], ["P", "4a", 0.0278, 0.5345, 0.4993], ["P", "4a", 0.2459, 0.2599, 0.7165], ["O", "4a", 0.0118, 0.8058, 0.7188], ["O", "4a", 0.0324, 0.7936, 0.2933], ["O", "4a", 0.092, 0.1055, 0.0948], ["O", "4a", 0.0983, 0.6045, 0.6026], ["O", "4a", 0.1305, 0.6424, 0.1494], ["O", "4a", 0.1506, 0.1618, 0.644], ["O", "4a", 0.2003, 0.9518, 0.9593], ["O", "4a", 0.214, 0.5262, 0.9528], ["F", "4a", 0.0165, 0.2919, 0.9937], ["F", "4a", 0.2145, 0.2632, 0.4614]], "relaxed_in": "r²SCAN", "starting_structure": "a measured one from the Crystallography Open Database"}, "ground_state": {"method": "r²SCAN", "program": "dft", "energy_above_hull_meV_per_atom": 0, "magnetic_order": "none"}, "notes_on_the_results": {"notes": ["Two bands meet at the valence top."]}, "run_times": {"this_property": ["r²SCAN single point with band energies, 6 runs (60 atoms, 12 k-points): from 33 s (bands at 21 k-points) to 6.0 min (bands at 320 k-points) on 16 vCPUs (AMD EPYC), summing to 18 min.", "r²SCAN single point with band energies (60 atoms, 12 k-points, bands at 1 k-point): 43 s on 4 vCPUs (AMD EPYC).", "BoltzTraP2, band interpolation and Boltzmann transport (60 atoms, 16 bands, 271 irreducible k-points): 10 s on 4 vCPUs (AMD EPYC).", "Together these used 4.8 vCPU-hours."]}}